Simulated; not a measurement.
{"formula": "ErTc2", "space_group": "P6_3/mmc", "property": "relaxed structure and formation energy", "method": {"name": "r²SCAN", "program": "our DFT code", "known_error": "On compounds of trivalent lanthanides with 4f in the core in our tests, it missed measured volumes by 1.5% and five formation enthalpies by 0.1 eV per atom on average. Its competing phases and elements may have used one too. Put on one zero, their energies agreed within 0.13 meV per atom in nine of ten, but about one magnetic run in fifty ended in another state."}, "notes": ["A learned potential took the relaxation's first steps, and DFT finished it. No distortion of lower symmetry was looked for, except any that an order of spins or orbitals brings, so the crystal may be unstable against one.", "The hull is built from a list of measured and predicted phases of these elements, in the same method. Most of those were relaxed by a learned potential and then loosely by DFT, which in a few left the potential's cell as it was.", "The density takes Tc's mass number as 98.", "The states at the Fermi level are averaged over about 0.1 eV.", "A label such as Tc1 counts that element's sites, in the structure's order.", "The formation energy is relative to hcp Er (taken without spin, though weak 5d moments would lower it by about 20 meV per atom) and hcp Tc.", "Our list of phases has no other structure of this formula, so none was compared.", "Er is calculated as trivalent, with its 4f electrons held in the core, so their moment and levels are left out. Its PAW file is pslibrary's, regenerated with an added f projector that was set by agreement with VASP.", "Holding 4f in the core leaves false steps in formation energy from one lanthanide to the next. The energy above the hull mostly cancels these steps. A frozen 4f shell overstates the lanthanides' contraction. In our r²SCAN tests against measured cells, insulators' volumes were typically 2% too large with Pr or Nd and 1 to 2% too small with Dy to Tm, against 0.5% too large with Y, La or Lu.", "Technetium has no stable isotope, so this crystal is radioactive."], "values": {"formation_energy_eV_per_atom": -0.256, "energy_above_hull_meV_per_atom": 0, "band_gap_eV": 0.0, "states_at_fermi_level_per_eV_per_atom": 1.12, "unenhanced_sommerfeld_coefficient_mJ_per_K2_per_mol_of_atoms": 2.63, "density_g_per_cm3": 11.21, "volume_Å3_per_atom": 17.93, "magnetic_order_without_4f_moments": "none", "dimensions_of_bonding": 3, "is_polar": false, "nearest_neighbours_Å": {"Tc–Tc": 2.58, "Er–Tc": 3.12}, "neighbours": {"Er": "12 Tc (3 at 3.12 and 9 at 3.13 Å) and 4 Er (3 at 3.26 and 1 at 3.29 Å)", "Tc1": "6 Tc at 2.71 Å and 6 Er at 3.12 Å [icosahedron]", "Tc2": "6 Tc (2 at 2.58, 2 at 2.71 and 2 at 2.73 Å) and 6 Er at 3.13 Å [icosahedron]"}, "lowest_mixture_of_other_formulas": [{"formula": "Er6Tc23", "space_group": "Fm-3m", "share_of_atoms": 0.767, "formation_energy_eV_per_atom": -0.082, "structure_is_by_analogy": true}, {"formula": "Er3Tc", "space_group": "Pnma", "share_of_atoms": 0.233, "formation_energy_eV_per_atom": -0.145, "structure_is_by_analogy": true}], "energy_above_that_mixture_meV_per_atom": -160}, "structure": {"cell": {"a": 5.314, "c": 8.801}, "sites": [["Er", "4f", "1/3", "2/3", 0.0629], ["Tc", "2a", 0, 0, 0], ["Tc", "6h", 0.8285, 0.657, 0.25]], "relaxed_in": "r²SCAN", "before_relaxation": {"source": "a calculated one from the Materials Project", "space_group": "P6_3/mmc", "cell": {"a": 5.319, "c": 8.8}, "sites": [["Er", "4f", "1/3", "2/3", 0.0629], ["Tc", "2a", 0, 0, 0], ["Tc", "6h", 0.8283, 0.6566, 0.25]]}}, "notes_on_the_results": {"notes": ["The relaxed crystal is itself among the listed phases, one from the Materials Project, and the Materials Project or the COD lists a sample in its space group.", "No lower state came from starting with parallel or opposed spins."]}, "run_times": {"relaxation_and_ground_state": ["The learned potential PET-OMat, first guess at the structure, which DFT may not use (12 atoms): 8 s on 4 vCPUs (AMD EPYC).", "Our DFT code, r²SCAN single point, 13 runs (12 atoms): from 9 s (196 k-points, light settings) to 43 s (196 k-points, spin-polarised, light settings) on 4 vCPUs (AMD EPYC), summing to 5.3 min.", "Our DFT code, r²SCAN single point, 4 runs (spin-polarised, light settings): from 18 s (12 atoms, 196 k-points) to 33 s (24 atoms, 98 k-points) on 16 vCPUs (AMD EPYC), summing to 1.9 min.", "Our DFT code, r²SCAN relaxation (12 atoms, 245 k-points, 5 steps): 10 s on 16 vCPUs (AMD EPYC).", "Our DFT code, r²SCAN single point with band energies (12 atoms, 320 k-points, bands at 112 k-points): 12 s on 16 vCPUs (AMD EPYC).", "Together these used 57 vCPU-minutes."]}}